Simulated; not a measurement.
{"formula": "Ba2CdTe2F2", "space_group": "P-4m2", "property": "relaxed structure and formation energy", "method": {"name": "r²SCAN+rVV10", "program": "dft"}, "notes": ["A learned potential took the relaxation's first steps, and DFT finished it. No distortion of lower symmetry was looked for, except any that an order of spins or orbitals brings, so the crystal may be unstable against one.", "The values with spin–orbit coupling rest on a further run, with no atom moved. All the others leave it out.", "The hull is built from a list of measured and predicted phases of these elements, in the same method. Most of those were relaxed by a learned potential and then loosely by DFT, which in a few left the potential's cell as it was.", "A label such as F1 counts that element's sites, in the structure's order.", "The formation energy is relative to bcc Ba, hcp Cd, trigonal Te and F₂ molecules.", "Our list of phases has no other structure of this formula, so none was compared.", "The gap in r²SCAN+rVV10 is typically 20 to 30% too narrow, by our tests.", "With spin–orbit coupling a gap in r²SCAN+rVV10 is usually too narrow, so it needn't be nearer the real one than the gap without."], "values": {"formation_energy_eV_per_atom": -2.591, "energy_above_hull_meV_per_atom": 0, "cohesive_energy_eV_per_atom": 4.39, "band_gap_eV": 2.21, "gap_is_direct": true, "least_direct_gap_eV": 2.21, "density_g_per_cm3": 5.77, "volume_Å3_per_atom": 27.95, "magnetic_order": "none", "formation_energy_with_spin_orbit_eV_per_atom": -2.587, "band_gap_with_spin_orbit_eV": 1.98, "least_direct_gap_with_spin_orbit_eV": 1.98, "dimensions_of_bonding": 3, "is_polar": false, "nearest_neighbours_Å": {"Ba–F": 2.65, "Cd–Te": 2.84}, "neighbours": {"Ba": "4 F at 2.65 Å and 4 Te at 3.60 Å [BaF₄Te₄ square antiprism]", "Cd": "4 Te at 2.84 Å [CdTe₄ tetrahedron, angles 104 to 112°]", "Te": "2 Cd at 2.84 Å (104° apart) and 4 Ba at 3.60 Å", "F1": "4 Ba at 2.65 Å", "F2": "4 Ba at 2.65 Å"}, "lowest_mixture_of_other_formulas": [{"formula": "Ba2TeF2", "space_group": "I4/mmm", "share_of_atoms": 0.714, "formation_energy_eV_per_atom": -3.399, "structure_is_from": "Alexandria"}, {"formula": "CdTe", "space_group": "F-43m", "share_of_atoms": 0.286, "formation_energy_eV_per_atom": -0.517, "structure_is_from": "the Materials Project"}], "energy_above_that_mixture_meV_per_atom": -15}, "structure": {"cell": {"a": 4.494, "c": 9.688}, "sites": [["Ba", "2g", 0, 0.5, 0.3542], ["Cd", "1a", 0, 0, 0], ["Te", "2g", 0, 0.5, 0.82], ["F", "1c", 0.5, 0.5, 0.5], ["F", "1d", 0, 0, 0.5]], "relaxed_in": "r²SCAN+rVV10", "before_relaxation": {"source": "a calculated one from the Open Quantum Materials Database", "space_group": "P-4m2", "cell": {"a": 4.482, "c": 9.89}, "sites": [["Ba", "2g", 0, 0.5, 0.3511], ["Cd", "1a", 0, 0, 0], ["Te", "2g", 0, 0.5, 0.8214], ["F", "1c", 0.5, 0.5, 0.5], ["F", "1d", 0, 0, 0.5]]}}, "notes_on_the_results": {"notes": ["Through its 4 Te and 4 F, Ba shares faces with 4 Ba, edges with 4 Ba and 2 Cd, and corners with 4 Ba and 4 Cd. Through its 4 Te, Cd shares edges with 4 Ba, and corners with 8 Ba and 4 Cd (Cd–Te–Cd 104°).", "The relaxed crystal is itself among the listed phases, one from OQMD.", "No moments survive from a start with parallel spins.", "The band gap is direct, at Γ."], "on_the_method": {"known_error": "On compounds with a large volume per atom in our tests, it missed measured formation enthalpies by 0.06 eV per atom and volumes by 1.7% on average. Its competing phases and elements may have used any of our builds. Put on one zero, their energies agreed within 0.13 meV per atom in nine of ten, but about one magnetic run in fifty ended in another state."}}, "run_times": {"relaxation_and_ground_state": ["The learned potential PET-MAD, first guess at the structure, which DFT may not use (7 atoms): 13 s on 4 vCPUs (Intel Xeon).", "r²SCAN+rVV10 single point, 3 runs (7 atoms): from 8 s (196 k-points) to 21 s (75 k-points, spin-polarised) on 4 vCPUs, summing to 39 s.", "r²SCAN+rVV10 relaxation (7 atoms, 75 k-points, 6 steps): 15 s on 4 vCPUs (AMD EPYC).", "r²SCAN+rVV10 single point with band energies, 2 runs (7 atoms, 75 k-points): 5 s (bands at 3 k-points) and 12 s (bands at 58 k-points) on 4 vCPUs (AMD EPYC).", "r²SCAN+rVV10+SOC single point with band energies (7 atoms, 32 k-points, bands at 10 k-points): 31 s on 4 vCPUs (Intel Xeon).", "r²SCAN+rVV10+SOC single point with band energies (7 atoms, 32 k-points, with a search for the band edges over many further k-points): 6 s on 16 vCPUs (Intel Xeon).", "Together these used 9.3 vCPU-minutes."]}}